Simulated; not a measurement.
{"formula": "P4O7Se", "space_group": "P-1", "property": "orbital make-up of the electronic states", "method": {"name": "r²SCAN+rVV10, with Löwdin's projections of the states", "program": "our DFT code", "known_error": "In our tests on 61 crystals, our DFT code and VASP agreed within 0.05 eV on a centre and 1 point on a share nine times in ten, but another choice of orbitals often changes a share by 10 to 60% of itself, and typically moves a centre by 0.1 eV, or by 0.3 for an early metal's d and 0.7 for a metal's p."}, "notes": ["Our DFT code projects the states on free atoms' orbitals, made orthogonal by Löwdin's method, and our own script averages over energy, so counts and shares are approximate.", "A shell's centre is the mean energy of the middle 80% of its filled states, over all its element's atoms, and its marks are the means around their 10% and 90% points. Its count includes its share of the bonds, so a formally empty shell has one too.", "What a shell has below the lowest energy that is counted, as in the 2s bands of N, O and F, is left out, so its count can be short.", "Energies are from the valence-band top, and states are counted down to −12 eV. A shell may have gaps between its marks, so its centre is a mean and needn't be a level. Weight in a distant band can pull a mark far out, and the centre too.", "The shares of the highest filled and the lowest empty state are means over any states that are degenerate with them. Those within 0.3 eV can differ, since a flatter band nearby can outweigh that state.", "The rest of the states lies in shells that aren't named, such as most elements' outer s, or in no orbital, as between the atoms.", "These states are calculated without spin–orbit coupling, which would split Se 4p.", "The remaining notes are on the crystal's structure and ground state.", "In a crystal of molecules, the gap in r²SCAN+rVV10 was typically 35 to 45% narrower than by G₀W₀ in our tests."], "structure": {"cell": {"a": 6.68, "b": 7.15, "c": 8.168, "alpha": 93.58, "beta": 104.96, "gamma": 94.52}, "sites": [["P", "2i", 0.1312, 0.2738, 0.2675], ["P", "2i", 0.2047, 0.0227, 0.8601], ["P", "2i", 0.2369, 0.7527, 0.6021], ["P", "2i", 0.2796, 0.6438, 0.9461], ["O", "2i", -0.0086, 0.7088, 0.5763], ["O", "2i", 0.0342, 0.0504, 0.192], ["O", "2i", 0.0259, 0.6166, 0.8742], ["O", "2i", 0.2538, 0.2202, 0.922], ["O", "2i", 0.2767, 0.9674, 0.6921], ["O", "2i", 0.3095, 0.8795, 0.9882], ["O", "2i", 0.3381, 0.6363, 0.7586], ["Se", "2i", 0.3462, 0.7189, 0.3934]], "relaxed_in": "r²SCAN+rVV10", "starting_structure": "a calculated one from the Materials Project"}, "values": {"filled_shells": {"P 3p": {"electrons_per_atom": 1.5, "centre_eV": -5.65, "lower_mark_eV": -9.9, "upper_mark_eV": -1.1}, "O 2p": {"electrons_per_atom": 4.7, "centre_eV": -5.05, "lower_mark_eV": -9.3, "upper_mark_eV": -2.7}, "Se 4p": {"electrons_per_atom": 4.4, "centre_eV": -1.12, "lower_mark_eV": -4.7, "upper_mark_eV": -0.1}}, "shares_within_0.3_eV_of_the_valence_band_top_percent": {"Se 4p": 74, "P 3p": 12, "O 2p": 6, "the rest": 8}, "shares_within_0.3_eV_of_the_conduction_band_bottom_percent": {"P 3p": 64, "Se 4p": 6, "O 2p": 3, "the rest": 27}, "shares_of_the_highest_filled_state_percent": {"Se 4p": 66, "P 3p": 16, "O 2p": 8, "the rest": 11}, "shares_of_the_lowest_empty_state_percent": {"P 3p": 63, "Se 4p": 8, "O 2p": 3, "the rest": 26}}, "ground_state": {"method": "r²SCAN+rVV10", "program": "our DFT code", "energy_above_hull_meV_per_atom": 101, "magnetic_order": "none"}, "run_times": {"this_property": ["Our DFT code, r²SCAN+rVV10 single point with density of states (24 atoms, 4×4×4 k-mesh, 504-point k-mesh for the density of states): 55 s on 16 vCPUs (AMD EPYC)."]}}